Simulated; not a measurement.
{"formula": "LaY3Mo4O14", "space_group": "P-1", "property": "refractive index and optical absorption", "method": {"name": "r²SCAN+U by independent particles, moved to HSE06's gap, without excitons, local fields, phonons or spin–orbit coupling", "program": "dft", "known_error": "We have no test on magnets, and in our tests on 54 other crystals with direct gaps over 1.2 eV, it missed the refractive index measured below the gap by 3% on average."}, "notes": ["In a magnet one shift for all transitions is crude, and those within an ion's own shell, which colour many such crystals, are missing. r²SCAN+U misplaces the f levels of La, so the transitions from or to them are unreliable.", "The onsets share the error of HSE06's gap. In our one test on a magnet of a 4d or 5d metal HSE06's gap was about 2 eV wider than the measured one, and in 44 magnetic insulators of 3d metals it missed by 0.7 eV on average.", "Coordinates of k are in the reciprocal axes of the conventional cell.", "The remaining notes are on the crystal's structure and ground state.", "The gap in r²SCAN+U may be too narrow, but a U on Mo or W can also open a gap in a crystal that is really a metal.", "r²SCAN+U can choose the wrong magnetic order, or give one to a crystal that really has none.", "With a U, an order of the d orbitals can distort a crystal far more than it really does."], "caution": "Some of these results are doubtful; see the notes after them.", "values": {"refractive_index_at_long_wavelengths": 2.39, "electronic_permittivity": 5.72, "refractive_index_at_589_nm": 2.32, "refractive_index_at_589_nm_by_polarisation": {"at 46° from b": 2.27, "at 38° from a": 2.28, "at 15° from c": 2.41}, "birefringence_at_long_wavelengths": 0.12, "birefringence_at_589_nm": 0.141, "abbe_number": null, "onset_of_direct_absorption_at_1_per_μm_eV": 1.17, "onset_above_band_gap_eV": 0.33, "onset_of_direct_absorption_at_10_per_μm_eV": 1.98, "direct_absorption_at_589_nm_per_μm": 10, "efficiency_of_an_ideal_solar_cell_0.5_μm_thick_by_direct_absorption_percent": 20.6}, "structure": {"cell": {"a": 7.306, "b": 7.318, "c": 7.346, "alpha": 60.28, "beta": 60.43, "gamma": 60.16}, "sites": [["La", "1a", 0, 0, 0], ["Y", "1b", 0, 0, 0.5], ["Y", "1f", 0.5, 0, 0.5], ["Y", "1g", 0, 0.5, 0.5], ["Mo", "1c", 0, 0.5, 0], ["Mo", "1d", 0.5, 0, 0], ["Mo", "1e", 0.5, 0.5, 0], ["Mo", "1h", 0.5, 0.5, 0.5], ["O", "2i", 0.1306, 0.1297, 0.611], ["O", "2i", 0.1591, 0.1706, 0.0891], ["O", "2i", 0.1662, 0.5694, 0.1029], ["O", "2i", 0.1668, 0.5897, 0.6592], ["O", "2i", 0.4082, 0.8414, 0.3282], ["O", "2i", 0.4191, 0.8317, 0.9139], ["O", "2i", 0.4253, 0.3999, 0.3411]], "relaxed_in": "r²SCAN+U (U = 2.7 eV on Mo)", "starting_structure": "a guess, made by putting other elements into another crystal's structure, and relaxing or resizing it with learned potentials"}, "ground_state": {"method": "r²SCAN+U", "program": "dft", "energy_above_hull_meV_per_atom": 2, "magnetic_order": "ferromagnetic"}, "notes_on_the_results": {"notes": ["Every transition is moved up by 0.16 eV, which makes the least direct gap 1.13 eV, as in HSE06. The band gap in HSE06 is 0.84 eV, and without phonons nothing is absorbed between the two.", "The transition across r²SCAN+U's least direct gap, at a point near k = (0.12, −0.3, 0.06), is weak: its Kane energy 2|p|²/m is 0.06 eV, as a mean over polarisations. No transition at that point up to 3.0 eV higher has a mean Kane energy of 1 eV.", "Some polarisation reaches 1 per μm at 1.14 eV, and at 1.56 eV all of them do, a spread of 0.42 eV. The first polarisation lies at 51° from b and the last at 19° from c, 84° apart.", "Up to 8 eV, the mean ε₂, smoothed by 0.1 eV, has peaks of 2.2 at 2.0 eV and 4.2 at 5.7 eV.", "Light of 589 nm lies above the direct gap, so the index there is the real part of a complex one, which we haven't tested and which can change fast with the wavelength. The mean index doesn't rise from 656 nm to 486, where it is 2.47 and 2.19, so it has no Abbe number.", "Sunlight (AM1.5G) offers 52.5 mA/cm² above the band gap of 0.84 eV, of which a film 500 nm thick on a mirror, with no reflection at its front, absorbs 40.7 by direct transitions. With only the radiative loss of a perfect absorber with that gap, a film's efficiency would be 20.6%.", "HSE06 can hold up moments and open a false gap in a compound of a 4d or 5d metal that is really a metal, as many ruthenates and molybdates are.", "The remaining notes are on the crystal's structure and ground state.", "The crystal's relaxation began in space group R-3m with 22 atoms in the primitive cell, and didn't keep that symmetry.", "The gap depends on the magnetic order: on the k-points of the final runs in r²SCAN+U, an order with opposed spins at +9.6 meV per Mo has a gap about 0.4 eV wider than the given order's."]}, "run_times": {"this_property": ["HSE06 single point with band energies, 2 runs (22 atoms, 3×3×3 k-mesh, bands at 10 k-points, spin-polarised): 78 to 81 s each on 16 vCPUs (AMD EPYC).", "PBEsol+U single point, 2 runs (22 atoms, 12 k-points, spin-polarised): 11 to 13 s each on 4 vCPUs (AMD EPYC).", "PBEsol+U search for the lowest filling of the orbitals (22 atoms, 12 k-points, spin-polarised, light settings): 2.8 min on 4 vCPUs (AMD EPYC).", "r²SCAN+U single point with independent-particle optics (22 atoms, 144 k-points, 72-point k-mesh for the optics, 206 bands, k·p interpolation between the k-points, spin-polarised): 92 s on 16 vCPUs (AMD EPYC).", "r²SCAN+U single point with independent-particle optics (22 atoms, 144 k-points, 1 k-point for the optics, 75 empty bands, spin-polarised): 96 s on 16 vCPUs (AMD EPYC).", "Together these used 1.8 vCPU-hours."]}}